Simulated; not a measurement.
{"material": "amorphous SiO₂/largely crystalline HfO₂ with an oxide layer of 50% Rb and 50% Sr, at 10.9×10¹⁴ cations/cm²", "family": "thinner and thicker dipole layers between amorphous silica and largely crystalline hafnia", "design": {"dopant": "Rb", "codopant": "Sr", "share": 50, "cations": 12}, "added_cations_1e14_per_cm2": {"Rb": 5.44, "Sr": 5.44}, "method": "Learned potentials made this structure. NEP89 quenched the two films, and PET-MAD relaxed them, and then, with every mass set to 25 u, melted the middle of the stack at 5000 K, held it at 3200 K for 4.5 ps, cooled it to 1400 K in 9 ps and then to 100 K, and relaxed it. r²SCAN at 500 eV (PAW, Γ point, dipole correction) then relaxed it for up to 12 steps, towards 0.12 eV/Å. Atoms tagged 0 stayed where the potentials put them, and those tagged 2 moved as one body. The undoped stacks' and crystalline oxides' values were calculated beforehand in the DFT code, with the same PAW files. A threshold shift is the vacuum step of a blank, which is the same stack with a layer of HfO₂, less this stack's. The blank's layer has as many cations as this one. What HSE06 adds to the blank is taken from a blank with eight. No cell was tested for whether bonds still join the silica to the hafnia.", "check_against_measurements": "At this dose the method failed its check. With La, Al and Y, mean shifts from the blank were 0.37 V off, where predicting no shift gives 0.29, though the three came out in the measured order. From the stack with no layer, which wasn't the check's zero, they were 0.20 V off. The measured values were interpolated or scaled from other doses, and the other elements and quantities are unchecked at this one. No measured shift was compared for Rb. Measured with Sr alone, in other stacks: the most negative of five caps of unknown dose (Kirsch et al., Applied Physics Letters, 2008), whose shifts were 0.25 to 0.6 V in size (Sivasubramani et al., VLSI Symposium 2007).", "limits": "There is no silicon channel, gate metal or fixed charge, and the layer was put at the interface by hand. The potentials have no explicit long-range electrostatics. PET-MAD's energies favour large dipoles more than r²SCAN's do, so it probably exaggerates differences between layers. The slab's free faces can set its gap. The melt's height is fixed by an assumed volume for each oxide, which the added thickness mostly repeats.", "note": "This is one small glass. Its step scatters from glass to glass by 0.6 to 1.2 V, depending on the layer, so only the mean of many is a prediction. A state's shares are as the DFT code divides it among the atoms, and another division would give other shares.", "zero_of_the_shifts": "The blank only adds HfO₂ to HfO₂, which should shift nothing, yet its vacuum step lies 0.41 ± 0.05 V from that of the stack with no layer, for an unknown cause. So the zero of these shifts is unsure by about that much, and those from the blank were mostly more negative than the measured ones.", "threshold_shift_of_all_cells_V": {"mean": -2.36, "standard_error": 0.113, "cells": 120, "mean_from_the_stack_with_no_layer": -1.944}, "r2SCAN": {"vacuum_step_hafnia_less_silica_eV": 1.147, "slab_gap_eV": 3.105, "highest_filled_state_shares": {"O": 0.96, "Si": 0.0, "Hf": 0.04, "Rb": 0.0, "Sr": 0.0}, "lowest_empty_state_shares": {"O": 0.69, "Si": 0.25, "Hf": 0.0, "Rb": 0.04, "Sr": 0.02}, "threshold_shift_V": -2.755, "largest_force_left_eV_per_angstrom": 0.11, "dopants": {"Rb": {"effective_coordination_number": 5.8, "oxygen_bond_angstrom": 2.899, "share_of_its_oxygens_on_Si": 0.58, "share_of_its_oxygens_on_Hf": 0.52}, "Sr": {"effective_coordination_number": 5.02, "oxygen_bond_angstrom": 2.502, "share_of_its_oxygens_on_Si": 0.44, "share_of_its_oxygens_on_Hf": 0.64}}, "Si_O_Si_bridges": 41, "oxygens_on_one_Si": 14, "O_O_bonds": 0}, "structure_from_the_learned_potentials": {"cell_angstrom": [10.5, 10.5, 31.0], "elements": "O Si O O O O Si O O O Si O O O Si O O Si O Si O Si O O O Si O Si Si O Si Si O O O O Si O O O O O Si O O O O O Si Si Si Si O O O O O O O O Si O O Si Si Si O O Si O Si O Hf O O O Hf Hf Hf O O O Hf Hf O O O Hf Hf O O Hf O O O O Hf O O Hf Hf Hf O O O O O O Hf O Hf O O O O O Hf O Hf Hf O Hf O Hf O O O O O O Hf O Hf O O O O O Hf Hf O O O O Rb Sr Sr O Sr O O O O Rb Sr Sr O O Rb Rb O O Rb Rb Sr", "tags": "101011110110010110111010100010111101110000100001001010100100000101101100222222211122122112121111122112221122211121212121212121212211221212111211111111111111111111111", "positions_angstrom": [[7.676, 7.585, 12.467], [9.276, 6.598, 8.978], [1.559, 8.711, 12.763], [2.996, 5.014, 5.261], [9.313, 2.466, 10.442], [8.771, 6.319, 10.469], [0.679, 5.26, 12.686], [7.645, 0.832, 11.662], [1.563, 6.036, 6.992], [2.104, 7.764, 10.666], [2.992, 2.246, 11.863], [9.256, 2.443, 7.545], [2.486, 1.594, 8.985], [6.018, 10.262, 13.576], [8.118, 1.306, 7.434], [4.028, 3.349, 11.287], [4.116, 7.95, 12.562], [5.619, 5.34, 8.532], [3.46, 0.759, 11.291], [2.686, 0.313, 9.942], [0.585, 4.379, 13.982], [3.418, 9.474, 7.515], [5.651, 4.802, 12.77], [8.483, 7.932, 8.459], [6.644, 2.513, 18.377], [4.455, 5.193, 5.964], [5.246, 6.572, 5.601], [1.819, 4.564, 6.328], [7.296, 2.29, 15.787], [4.248, 5.209, 7.622], [5.481, 4.14, 11.333], [0.29, 3.226, 10.407], [1.234, 10.207, 10.367], [0.217, 4.589, 11.27], [0.328, 7.123, 8.924], [5.761, 2.788, 15.796], [7.399, 0.52, 13.32], [2.162, 5.982, 12.557], [0.644, 3.569, 8.832], [4.739, 2.2, 7.678], [10.146, 8.079, 6.55], [4.772, 8.794, 6.939], [0.968, 8.835, 11.174], [6.522, 4.073, 8.013], [7.016, 1.912, 6.4], [3.622, 9.763, 9.118], [6.17, 6.789, 8.06], [6.684, 3.098, 10.83], [5.922, 2.996, 6.922], [5.887, 7.631, 6.686], [7.735, 1.925, 10.422], [8.675, 8.676, 7.034], [2.944, 2.15, 13.45], [8.685, 10.321, 7.083], [1.454, 2.415, 11.229], [0.257, 4.085, 6.225], [2.465, 3.141, 6.849], [10.092, 6.527, 12.818], [2.119, 8.528, 7.368], [7.323, 1.287, 8.849], [10.026, 3.853, 7.678], [3.101, 0.407, 6.782], [5.366, 3.873, 5.662], [3.39, 7.301, 16.343], [0.922, 7.451, 7.431], [9.034, 7.277, 11.781], [2.781, 8.779, 16.09], [9.201, 5.213, 8.079], [2.679, 7.486, 12.186], [5.411, 5.276, 10.12], [3.167, 1.871, 7.53], [7.318, 8.254, 6.196], [9.704, 2.34, 24.21], [8.349, 9.344, 25.67], [3.098, 5.839, 25.68], [8.349, 5.839, 25.672], [9.717, 5.838, 24.203], [7.047, 4.087, 25.309], [9.717, 9.341, 24.201], [9.809, 5.741, 22.02], [3.755, 4.092, 17.075], [6.909, 10.108, 20.699], [1.802, 7.589, 25.31], [7.054, 7.59, 25.301], [8.598, 10.126, 13.989], [8.29, 0.604, 23.72], [5.899, 2.342, 25.738], [2.88, 2.67, 20.494], [4.398, 7.512, 21.151], [3.041, 4.082, 23.729], [4.372, 2.476, 22.004], [1.794, 0.592, 25.317], [4.467, 4.037, 19.919], [10.19, 9.222, 16.327], [9.726, 4.046, 19.162], [7.616, 1.976, 14.148], [5.155, 0.614, 21.266], [0.646, 2.34, 25.739], [5.57, 4.087, 23.925], [4.666, 2.325, 17.599], [5.893, 3.923, 21.573], [4.464, 5.84, 24.207], [0.321, 4.087, 23.927], [5.909, 5.845, 25.73], [1.349, 3.77, 20.86], [9.624, 2.273, 22.08], [3.053, 7.592, 23.726], [5.568, 0.594, 23.925], [4.452, 2.341, 24.216], [4.882, 5.75, 22.038], [8.512, 0.639, 21.558], [7.42, 4.458, 20.463], [5.91, 9.338, 25.731], [7.403, 9.161, 17.891], [5.579, 7.591, 23.913], [7.644, 7.626, 15.721], [7.047, 0.592, 25.308], [6.728, 2.0, 21.627], [4.464, 9.341, 24.209], [8.387, 9.487, 15.933], [3.09, 2.343, 25.698], [6.838, 7.228, 17.559], [8.291, 4.081, 23.721], [9.902, 4.028, 21.154], [0.657, 5.843, 25.734], [6.163, 5.217, 17.709], [3.098, 9.343, 25.681], [2.982, 0.674, 20.803], [0.32, 0.594, 23.926], [3.039, 0.603, 23.73], [7.904, 4.222, 18.406], [4.623, 9.305, 22.051], [1.796, 4.087, 25.316], [8.341, 2.342, 25.689], [8.405, 6.232, 18.171], [0.331, 7.59, 23.917], [5.121, 0.696, 19.225], [8.304, 7.592, 23.716], [7.186, 0.528, 18.747], [4.357, 5.438, 18.409], [9.704, 9.601, 22.022], [0.656, 9.337, 25.732], [2.88, 6.709, 17.8], [2.66, 7.883, 20.546], [0.453, 6.793, 19.301], [5.915, 7.422, 13.936], [1.698, 9.59, 22.037], [2.806, 2.165, 18.602], [3.014, 10.094, 18.34], [8.862, 0.986, 19.607], [8.325, 3.396, 16.421], [5.028, 7.278, 16.432], [5.334, 7.172, 19.395], [6.045, 8.91, 10.509], [3.8, 10.45, 14.402], [3.881, 4.193, 14.551], [9.888, 8.572, 11.214], [2.884, 6.355, 15.15], [7.921, 7.435, 21.11], [0.893, 3.527, 17.074], [4.073, 0.812, 16.583], [7.596, 0.84, 16.545], [0.082, 1.624, 13.744], [8.159, 4.827, 14.054], [0.766, 7.674, 14.945]]}, "structure_after_r2SCAN": {"cell_angstrom": [10.5, 10.5, 31.0], "elements": "O Si O O O O Si O O O Si O O O Si O O Si O Si O Si O O O Si O Si Si O Si Si O O O O Si O O O O O Si O O O O O Si Si Si Si O O O O O O O O Si O O Si Si Si O O Si O Si O Hf O O O Hf Hf Hf O O O Hf Hf O O O Hf Hf O O Hf O O O O Hf O O Hf Hf Hf O O O O O O Hf O Hf O O O O O Hf O Hf Hf O Hf O Hf O O O O O O Hf O Hf O O O O O Hf Hf O O O O Rb Sr Sr O Sr O O O O Rb Sr Sr O O Rb Rb O O Rb Rb Sr", "tags": "101011110110010110111010100010111101110000100001001010100100000101101100222222211122122112121111122112221122211121212121212121212211221212111211111111111111111111111", "positions_angstrom": [[7.682, 7.602, 12.416], [9.276, 6.598, 8.978], [1.632, 8.663, 12.693], [2.996, 5.014, 5.261], [9.303, 2.478, 10.407], [8.786, 6.312, 10.462], [0.726, 5.29, 12.631], [7.648, 0.771, 11.522], [1.563, 6.036, 6.992], [2.078, 7.76, 10.556], [2.978, 2.246, 11.837], [9.256, 2.443, 7.545], [2.486, 1.594, 8.985], [6.049, 10.192, 13.403], [8.118, 1.306, 7.434], [4.028, 3.344, 11.272], [4.207, 7.944, 12.225], [5.619, 5.34, 8.532], [3.476, 0.766, 11.272], [2.69, 0.311, 9.941], [0.692, 4.493, 13.987], [3.418, 9.474, 7.515], [5.68, 4.806, 12.723], [8.483, 7.932, 8.459], [6.557, 2.463, 18.051], [4.455, 5.193, 5.964], [5.246, 6.572, 5.601], [1.819, 4.564, 6.328], [7.209, 2.238, 15.548], [4.248, 5.209, 7.622], [5.486, 4.126, 11.308], [0.278, 3.217, 10.401], [1.237, 10.215, 10.356], [0.185, 4.559, 11.28], [0.328, 7.123, 8.924], [5.659, 2.683, 15.528], [7.416, 0.471, 13.17], [2.207, 5.957, 12.39], [0.644, 3.569, 8.832], [4.739, 2.2, 7.678], [10.146, 8.079, 6.55], [4.772, 8.794, 6.939], [0.984, 8.824, 11.14], [6.522, 4.073, 8.013], [7.016, 1.912, 6.4], [3.622, 9.763, 9.118], [6.17, 6.789, 8.06], [6.683, 3.096, 10.799], [5.922, 2.996, 6.922], [5.887, 7.631, 6.686], [7.734, 1.928, 10.388], [8.675, 8.676, 7.034], [2.896, 2.129, 13.41], [8.685, 10.321, 7.083], [1.45, 2.405, 11.194], [0.257, 4.085, 6.225], [2.465, 3.141, 6.849], [10.14, 6.555, 12.755], [2.119, 8.528, 7.368], [7.323, 1.287, 8.849], [10.026, 3.853, 7.678], [3.101, 0.407, 6.782], [5.366, 3.873, 5.662], [3.515, 7.445, 16.056], [0.922, 7.451, 7.431], [9.048, 7.303, 11.756], [2.62, 8.775, 15.839], [9.201, 5.213, 8.079], [2.739, 7.464, 12.044], [5.395, 5.265, 10.104], [3.167, 1.871, 7.53], [7.318, 8.254, 6.196], [9.631, 2.098, 23.839], [8.276, 9.102, 25.3], [3.026, 5.598, 25.309], [8.276, 5.598, 25.301], [9.644, 5.597, 23.832], [6.975, 3.846, 24.938], [9.644, 9.099, 23.83], [9.738, 5.519, 21.643], [3.613, 3.979, 16.836], [6.83, 9.952, 20.339], [1.729, 7.348, 24.939], [6.981, 7.349, 24.93], [8.654, 10.127, 13.799], [8.218, 0.362, 23.349], [5.826, 2.1, 25.367], [2.765, 2.486, 20.19], [4.306, 7.299, 20.875], [2.968, 3.841, 23.358], [4.292, 2.266, 21.654], [1.721, 0.35, 24.946], [4.386, 3.816, 19.556], [10.185, 9.205, 16.116], [9.596, 3.91, 18.79], [7.577, 1.961, 13.916], [5.074, 0.424, 20.938], [0.574, 2.098, 25.369], [5.497, 3.846, 23.554], [4.557, 2.208, 17.353], [5.807, 3.701, 21.25], [4.392, 5.599, 23.837], [0.248, 3.846, 23.556], [5.836, 5.604, 25.359], [1.207, 3.564, 20.476], [9.567, 2.038, 21.728], [2.98, 7.35, 23.355], [5.496, 0.352, 23.554], [4.38, 2.1, 23.846], [4.781, 5.505, 21.677], [8.458, 0.418, 21.214], [7.333, 4.291, 20.147], [5.837, 9.097, 25.36], [7.449, 9.131, 17.636], [5.507, 7.35, 23.543], [7.682, 7.53, 15.52], [6.974, 0.351, 24.938], [6.66, 1.807, 21.266], [4.391, 9.1, 23.838], [8.376, 9.409, 15.715], [3.017, 2.101, 25.327], [6.772, 7.249, 17.356], [8.218, 3.839, 23.35], [9.75, 3.807, 20.798], [0.584, 5.602, 25.363], [6.004, 5.256, 17.221], [3.025, 9.101, 25.311], [2.878, 0.478, 20.463], [0.248, 0.353, 23.555], [2.967, 0.362, 23.36], [7.787, 4.191, 18.106], [4.537, 9.102, 21.688], [1.723, 3.846, 24.945], [8.268, 2.1, 25.318], [8.272, 6.184, 18.031], [0.258, 7.349, 23.546], [5.036, 0.629, 18.911], [8.231, 7.351, 23.345], [7.119, 0.481, 18.449], [4.284, 5.316, 18.132], [9.644, 9.369, 21.628], [0.584, 9.096, 25.362], [2.938, 6.646, 17.375], [2.599, 7.648, 20.18], [0.368, 6.592, 19.103], [5.827, 7.293, 13.809], [1.635, 9.373, 21.697], [2.672, 2.006, 18.302], [2.856, 10.01, 18.067], [8.804, 0.896, 19.278], [8.232, 3.364, 16.139], [5.078, 7.835, 16.248], [5.289, 7.013, 19.136], [6.102, 8.985, 10.493], [3.814, 10.381, 14.189], [3.881, 4.165, 14.426], [9.901, 8.585, 11.167], [3.365, 6.529, 14.741], [7.83, 7.25, 20.796], [0.765, 3.243, 16.85], [3.97, 0.714, 16.328], [7.535, 0.78, 16.266], [0.084, 1.633, 13.8], [8.182, 4.826, 13.892], [0.784, 7.547, 14.918]]}, "run_times": ["melt and quench of 2 cells with the learned potential PET-MAD, 64 runs (165 atoms): 2,137 to 5,387 s each on 4 vCPUs (AMD EPYC, Intel Xeon).", "r²SCAN relaxation, 121 runs (165 atoms): 129 to 1,321 s each on 16 vCPUs (AMD EPYC, Intel Xeon).", "HSE06 single point, 4 runs (165 atoms): 450 to 978 s each on 16 vCPUs (AMD EPYC, Intel Xeon)."]}